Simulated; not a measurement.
{"formula": "Ca3Pt7B2", "space_group": "R-3m", "property": "orbital make-up of the electronic states", "method": {"name": "r²SCAN, with Löwdin's projections of the states", "program": "our DFT code", "known_error": "In our tests on 61 crystals, our DFT code and VASP agreed within 0.05 eV on a centre and 1 point on a share nine times in ten, but another choice of orbitals often changes a share by 10 to 60% of itself, and typically moves a centre by 0.1 eV, or by 0.3 for an early metal's d and 0.7 for a metal's p."}, "notes": ["Our DFT code projects the states on free atoms' orbitals, made orthogonal by Löwdin's method, and our own script averages over energy, so counts and shares are approximate.", "A shell's centre is the mean energy of the middle 80% of its filled states, over all its element's atoms, and its marks are the means around their 10% and 90% points. Its count includes its share of the bonds, so a formally empty shell has one too.", "Energies are from the Fermi level, and states are counted down to −12 eV, or −17 for B 2p. A shell may have gaps between its marks, so its centre is a mean and needn't be a level. Weight in a distant band can pull a mark far out, and the centre too.", "Densities of states are of both spins, and are converged to about 5%, except beside narrow peaks and in dips. Those at the Fermi level are averaged over about 0.1 eV, so beside a steep edge they take in its tail.", "The rest of the states lies in shells that aren't named, such as most elements' outer s, or in no orbital, as between the atoms. Most metals' empty p shells aren't projected on, so their neighbours' counts and shares take in part of that weight.", "The empty d shell of Ca is projected on for the shares, and not for the counts.", "The d shell of Ca is wide enough to take in part of the neighbours' states, so its weight at the Fermi level can be too high.", "These states are calculated without spin–orbit coupling, which would split Pt 5d."], "structure": {"cell": {"a": 5.49, "c": 22.737}, "sites": [["Ca", "3a", 0, 0, 0], ["Ca", "6c", 0, 0, 0.144], ["Pt", "3b", 0, 0, 0.5], ["Pt", "18h", 0.1656, 0.8344, 0.3992], ["B", "6c", 0, 0, 0.3316]], "relaxed_in": "r²SCAN", "starting_structure": "a calculated one, made by putting other elements into a structure from the Materials Project or the Crystallography Open Database and relaxing it with the learned potential PET-OMat"}, "values": {"filled_shells": {"Pt 5d": {"electrons_per_atom": 9.0, "centre_eV": -3.63, "lower_mark_eV": -6.2, "upper_mark_eV": -1.5}, "B 2p": {"electrons_per_atom": 2.6, "centre_eV": -5.35, "lower_mark_eV": -7.7, "upper_mark_eV": -1.0}}, "states_at_the_fermi_level_per_eV_per_atom": 0.19, "mean_states_per_eV_per_atom_in_ranges_from_the_fermi_level": {"−1.5 to 0 eV": 0.48, "−0.3 to 0 eV": 0.25, "0 to 0.3 eV": 0.19, "0 to 1.5 eV": 0.31}, "shares_at_the_fermi_level_percent": {"Pt 5d": 41, "Ca 3d": 16, "B 2p": 14, "the rest": 29}, "states_at_the_fermi_level_per_eV_per_atom_of_its_element": {"Ca 3d": 0.12, "Pt 5d": 0.13, "B 2p": 0.16}}, "ground_state": {"method": "r²SCAN", "program": "our DFT code", "energy_above_hull_meV_per_atom": 0, "magnetic_order": "none"}, "notes_on_the_results": {"notes": ["Within 1.5 eV of the Fermi level the density of states, per eV and atom and averaged over about 0.1 eV, is highest (0.68) at −1.20 eV. Within 1.5 eV of the Fermi level it is lowest (0.17) at +0.05 eV."]}, "run_times": {"this_property": ["Our DFT code, r²SCAN single point with density of states, 2 runs (12 atoms, 8×8×8 k-mesh, 14×14×14 k-mesh for the density of states): 30 to 33 s each on 16 vCPUs (AMD EPYC).", "Of these, the runs added for the analysis of the shells (methods run: r²SCAN) used 8.0 vCPU-minutes.", "Of these, the runs added for the analysis of the Fermi level (methods run: r²SCAN) used 8.8 vCPU-minutes.", "A calculation may also rest on runs that weren't added for it."]}}